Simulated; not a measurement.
{"formula": "Ba8PdPt2Au", "space_group": "P2/m", "property": "plasma frequency and Fermi velocity", "method": {"name": "r²SCAN", "program": "The DFT code and BoltzTraP2 26.3.1", "known_error": "In our tests on 28 metals, its plasma frequencies missed the measured ones by 13% in the median and were mostly too high, most of all in the magnets Fe and FeSn, at 1.7 and 2.6 times the measured."}, "notes": ["BoltzTraP2 interpolated the bands from 296 irreducible k-points. The sums over the Fermi surface are at 300 K, without spin–orbit coupling. The plasma frequency is Drude's, unscreened. All electrons are taken to have one mean free path λ, which isn't calculated. Correlations that make electrons heavier are left out."], "structure": {"cell": {"a": 7.567, "b": 9.412, "c": 7.637, "beta": 90.47}, "sites": [["Ba", "2m", 0.2908, 0, 0.6891], ["Ba", "2n", 0.2978, 0.5, 0.6816], ["Ba", "4o", 0.2163, 0.2438, 0.1954], ["Pd", "1a", 0, 0, 0], ["Pt", "2l", 0.5, 0.2482, 0.5], ["Au", "1b", 0, 0.5, 0]], "relaxed_in": "r²SCAN", "starting_structure": "a calculated one from the Alexandria database"}, "values": {"plasma_frequency_eV": 1.86, "rms_fermi_velocity_1e5_m_per_s": 3.72, "resistivity_times_mean_free_path_1e-16_ohm_m2": 55.5, "lowest_plasma_frequency_eV": 1.78, "highest_plasma_frequency_eV": 1.92, "resistivity_times_mean_free_path_along_best_axis_1e-16_ohm_m2": 52.0, "resistivity_times_mean_free_path_along_worst_axis_1e-16_ohm_m2": 60.4}, "ground_state": {"method": "r²SCAN", "program": "dft", "energy_above_hull_meV_per_atom": 0, "magnetic_order": "none"}, "notes_on_the_results": {"notes": ["The plasma frequency is 1.92 eV along b, 1.89 at 8° from [101] and 1.78 at 8° from [10−1], with a root mean square of 1.86. On their own k-mesh, these sums have 0.44 states per eV and atom at the Fermi level.", "The resistivity times λ is 52.0 × 10⁻¹⁶ Ω m² at 5° from [101], 54.9 along b and 60.4 at 5° from [10−1], with a harmonic mean of 55.5."]}, "run_times": {"this_property": ["r²SCAN single point with band energies, 5 runs (12 atoms, 90 k-points): from 21 s (bands at 50 k-points) to 62 s (bands at 320 k-points) on 16 vCPUs (AMD EPYC), summing to 3.3 min.", "BoltzTraP2, band interpolation and Boltzmann transport, 3 runs (12 atoms, 6 bands): from 2 s (50 irreducible k-points) to 2 s (296 irreducible k-points) on 4 vCPUs (AMD EPYC), summing to 6 s.", "Together these used 53 vCPU-minutes."]}}